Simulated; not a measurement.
{"film": "amorphous In–Ga oxide (In:Ga = 1:2)", "defect": "one H in an oxygen vacancy", "method": "Plane-wave PAW DFT in VASP 6.6.1, with the potentials In_d, Ga_d_GW, Zn, O and H, at 450 eV, in a periodic amorphous cell of about 72 metal atoms, made self-consistent at the one k-point (¼, ¼, ¼). Each run begins with a rough one in PBEsol, which in a charged cell gives a BRMIX warning, as it starts from neutral atoms. Every run is a single point at a structure that r²SCAN relaxed in our DFT code, in a cell that a learned potential had quenched. A defect's structure is a minimum from a search about one site. It needn't be the lowest there, nor its charge the stable one. The cell has one defect for about 100 O, and a uniform background cancels any charge. Its O are matched to the perfect film's by the least movement, which also names any vacant site, and a distance from the defect is from the nearest of that site and its H. r²SCAN and LAK are meta-GGAs, and HSE06 is a screened hybrid. A hyperfine coupling, as ESR or ENDOR sees it, is between the cell's one unpaired electron and a nucleus, with the atoms at rest, scalar relativity and no spin–orbit coupling. It has an isotropic (Fermi contact) part and a dipolar one, and its principal values include both. The core's polarisation is included for O, and left out for the metals. The nuclear g-factors are 5.586 for ¹H, −0.758 for ¹⁷O, 1.231 for ¹¹⁵In, 1.344 for ⁶⁹Ga and 0.350 for ⁶⁷Zn, from PySCF's table. An atom's spin is that within its own sphere, so the atoms' spins add up to less than one, and H's small sphere holds only about 37% of a neutral H atom's. The spread is the share of the atoms over which the spin lies, by the participation ratio of their spins' sizes. The pattern's standard deviation is that in field of all the ESR lines together, resolved splittings included, from the couplings of all the cell's In, Ga and H, taken as those isotopes, over all directions, at a g of 2 and in a much greater field. It isn't one line's width, and where one nucleus gives most of it, ESR may see separate lines. In, Ga and Zn count as bonded to O within 2.65, 2.35 and 2.5 Å, and to H within 2.45, 2.2 and 2.25, and H to O within 1.3.", "film's_making": "The film is modelled by 8 cubic, periodic and stoichiometric cells of 180 atoms, with no surface and no hydrogen of their own. A learned potential cooled each from a melt, at 10 K/ps from 1,900 to 700 K, at no pressure. r²SCAN relaxed the cells to zero pressure, though a cube keeps a shear stress of about 1 GPa, and aged them: it put a vacancy (neutral, and +2) or a proton at each O, or a hydride beside each metal atom, relaxed, undid that and relaxed again, and kept any form that was over 0.04 eV lower with no O–O or metal–metal bond. A wider search can still find lower ones. A sputtered or ALD film isn't made so, and its structure may differ.", "known_errors": "Such a form is almost never the stable one, and many sites have none. Of about 2,100, 99% lay over the mean of the two neighbouring charges in HSE06, and a neutral H atom by 1.7 to 3.2 eV. In eight small radicals in r²SCAN, each element's largest principal values were on average within 3% of those of PySCF with all electrons. In another, whose spin lies in a p orbital of O, r²SCAN's isotropic part there was 50% too large, and HSE06's 4%. At a Zn with spin in its d shell, the core's term that is left out can exceed the isotropic coupling. In six defects' cells in r²SCAN, four k-points moved the largest isotropic coupling by at most 3%, though in three the gap closed, so a larger cell, which wasn't tried, might not hold the electron so. LAK's and HSE06's values are at r²SCAN's structure, and would differ at their own. No second code has repeated a film.", "lab_check": "Against the largest principal values at ten nuclei, of interstitial Zn in ZnSe, H in CaF₂, muonium in MgO and the radicals ZnH, GaO and InO, HSE06's median miss was 5%, with eight within 30%, which passes our bars of 15% and three quarters. r²SCAN's was 5%, and LAK's 6%. But the only Ga and In among them, in GaO and InO, were 46 and 68% too small in HSE06, 30 and 44% in r²SCAN, and 10 and 12% in LAK. We found no measured coupling of a vacancy, or in a film.", "series": "Hyperfine couplings: single H atoms in oxygen vacancies in amorphous In–Ga oxide (In:Ga = 1:2)", "cell": {"name": "cell 6, site 92", "atoms_with_no_defect": "In24 Ga48 O108", "side_Å": 13.07, "film's_density_g/cm³": 5.82}, "charge": "0", "hydrogen_is": "H on metal", "metals_about_the_vacant_site_in_the_perfect_film": "Ga2", "atoms_within_4_Å_of_the_defect_or_described_below,_by_their_numbers_in_this_cell,_xyz_in_Å": "the vacant site: 0.20 0.64 -0.26; H 179: 0.00 0.00 0.00; Ga 36: -1.12 0.92 0.63; Ga 32: 0.96 2.29 -0.88; O 121: 2.33 1.11 -1.16; Ga 25: 2.20 -0.86 -1.00; O 143: 2.45 -0.69 0.87; O 146: -2.33 1.61 -0.55; O 174: -0.37 -2.49 1.09; O 118: -1.96 -0.12 1.92; O 116: 0.87 -1.06 -2.43; In 19: -1.15 -1.69 -2.00; O 165: -0.72 2.21 2.02; O 176: 0.43 2.31 -2.75; O 175: -2.60 -1.40 -0.63; In 18: 1.19 -1.71 2.25; O 115: 2.16 2.18 1.68; O 125: -1.40 0.27 -2.97; O 94: 0.93 0.06 3.36; Ga 33: 0.84 1.88 2.95; In 4: -2.43 -2.11 1.44; In 17: -1.83 2.41 -2.55; In 12: 0.63 0.48 -3.88; Ga 71: 3.34 0.76 1.59; O 88: 1.53 4.07 -0.58; O 139: 2.27 -2.77 -0.91; In 0: -4.31 2.20 -0.33; Ga 61: 0.61 3.73 -3.98", "about_this_form": ["In r²SCAN this form's highest filled level lies over the conduction edge or within 0.3 eV of it, so in a larger cell the band may take its electrons."], "electrons": "one more than O²⁻, OH⁻, H⁻ and H₂ need", "spin's_spread": {"r²SCAN": 0.022, "LAK": 0.021, "HSE06": 0.02}, "atom_with_the_most_spin_in_its_sphere": {"r²SCAN": "Ga 32", "LAK": "Ga 32", "HSE06": "Ga 32"}, "nuclei,_which_are_any_H_and_the_atoms_with_the_most_spin_or_contact_density": [{"nucleus": "¹H of atom 179", "neighbours_(and_how_many_O_each_metal_has)": "Ga at 1.58 Å (3 O); nearest O at 2.69 and 2.75 Å", "spin_in_s,_p_and_d": {"r²SCAN": "0.042 0.000 0.000", "LAK": "0.041 0.000 0.000", "HSE06": "0.039 0.000 0.000"}, "isotropic_coupling_MHz": {"r²SCAN": 169, "LAK": 164, "HSE06": 151}, "principal_values_MHz": {"r²SCAN": [166, 168, 174], "LAK": [161, 162, 170], "HSE06": [147, 149, 157]}}, {"nucleus": "⁶⁹Ga of atom 32", "neighbours": "O at 1.83, 1.89 and 1.95 Å; nearest metal Ga at 2.91 Å", "from_the_defect_Å": 1.92, "in_the_perfect_film": "O at 1.81, 1.83, 1.86 and 1.92 Å; nearest metal Ga at 3.06 Å", "moved_from_there_Å": 0.22, "spin_in_s,_p_and_d": {"r²SCAN": "0.189 0.138 0.001", "LAK": "0.196 0.140 -0.001", "HSE06": "0.195 0.138 0.004"}, "isotropic_coupling_MHz": {"r²SCAN": 3747, "LAK": 3934, "HSE06": 3829}, "principal_values_MHz": {"r²SCAN": [3663, 3665, 3912], "LAK": [3844, 3845, 4112], "HSE06": [3744, 3745, 3998]}}, {"nucleus": "¹⁷O of atom 88", "neighbours_(and_how_many_O_each_metal_has)": "Ga at 1.89 Å (3 O), Ga at 1.93 Å (4 O), Ga at 2.09 Å (5 O), In at 2.35 Å (6 O)", "from_the_defect_Å": 3.69, "in_the_perfect_film": "Ga at 1.86 Å (4 O), Ga at 1.92 Å (4 O), In at 2.31 Å (6 O), Ga at 2.34 Å (5 O)", "moved_from_there_Å": 0.23, "spin_in_s,_p_and_d": {"r²SCAN": "0.007 0.050 0.000", "LAK": "0.006 0.053 0.000", "HSE06": "0.007 0.049 0.000"}, "isotropic_coupling_MHz": {"r²SCAN": -61.5, "LAK": -60.1, "HSE06": -61.3}, "principal_values_MHz": {"r²SCAN": [-51.1, -51.3, -82.2], "LAK": [-49.8, -50.0, -80.6], "HSE06": [-50.7, -51.0, -82.0]}}, {"nucleus": "¹⁷O of atom 176", "neighbours_(and_how_many_O_each_metal_has)": "Ga at 1.89 Å (4 O), Ga at 1.95 Å (3 O), In at 2.16 Å (5 O), In at 2.28 Å (7 O)", "from_the_defect_Å": 3.01, "in_the_perfect_film": "Ga at 1.89 Å (4 O), Ga at 1.92 Å (4 O), In at 2.17 Å (5 O), In at 2.32 Å (7 O)", "moved_from_there_Å": 0.07, "spin_in_s,_p_and_d": {"r²SCAN": "0.007 0.030 0.000", "LAK": "0.007 0.033 0.000", "HSE06": "0.008 0.030 0.000"}, "isotropic_coupling_MHz": {"r²SCAN": -68.3, "LAK": -67.1, "HSE06": -69.6}, "principal_values_MHz": {"r²SCAN": [-61.9, -62.1, -81.0], "LAK": [-60.6, -60.7, -80.0], "HSE06": [-63.1, -63.3, -82.5]}}, {"nucleus": "⁶⁹Ga of atom 36", "neighbours": "O at 1.82, 1.86 and 1.95 Å; H at 1.58 Å; nearest metal Ga at 2.91 Å", "from_the_defect_Å": 1.58, "in_the_perfect_film": "O at 1.79, 1.81, 1.82 and 1.93 Å; nearest metal Ga at 2.98 Å", "moved_from_there_Å": 0.18, "spin_in_s,_p_and_d": {"r²SCAN": "-0.008 0.006 0.017", "LAK": "-0.011 0.003 0.018", "HSE06": "-0.008 0.009 0.017"}, "isotropic_coupling_MHz": {"r²SCAN": -165, "LAK": -204, "HSE06": -154}, "principal_values_MHz": {"r²SCAN": [-140, -176, -180], "LAK": [-178, -215, -219], "HSE06": [-128, -164, -169]}}, {"nucleus": "⁶⁹Ga of atom 61", "neighbours": "O at 1.81, 1.83, 1.89 and 1.89 Å; nearest metal Ga at 2.99 Å", "from_the_defect_Å": 4.85, "in_the_perfect_film": "O at 1.80, 1.83, 1.89 and 1.90 Å; nearest metal Ga at 3.00 Å", "moved_from_there_Å": 0.06, "spin_in_s,_p_and_d": {"r²SCAN": "0.004 0.003 0.001", "LAK": "0.004 0.003 0.001", "HSE06": "0.004 0.003 0.001"}, "isotropic_coupling_MHz": {"r²SCAN": 85.6, "LAK": 73.6, "HSE06": 72.2}, "principal_values_MHz": {"r²SCAN": [83.3, 83.4, 90.1], "LAK": [71.2, 71.3, 78.5], "HSE06": [69.9, 70.1, 76.6]}}, {"nucleus": "¹¹⁵In of atom 0", "neighbours": "O at 2.08, 2.14, 2.17, 2.17 and 2.23 Å; nearest metal Ga at 3.14 Å", "from_the_defect_Å": 4.77, "in_the_perfect_film": "O at 2.05, 2.11, 2.17, 2.17 and 2.24 Å; nearest metal Ga at 3.13 Å", "moved_from_there_Å": 0.07, "spin_in_s,_p_and_d": {"r²SCAN": "0.003 0.001 0.000", "LAK": "0.003 0.001 0.000", "HSE06": "0.003 0.001 0.000"}, "isotropic_coupling_MHz": {"r²SCAN": 96.8, "LAK": 79.1, "HSE06": 83.3}, "principal_values_MHz": {"r²SCAN": [95.2, 95.5, 99.6], "LAK": [77.4, 77.7, 82.3], "HSE06": [81.7, 82.0, 86.2]}}], "ESR_pattern's_standard_deviation_mT": {"whole": {"r²SCAN": 150.4, "LAK": 157.7, "HSE06": 153.5}, "without_the_nucleus_that_adds_most": {"r²SCAN": 14.2, "LAK": 13.1, "HSE06": 12.2}}, "run_times": ["r²SCAN single point with spin, and hyperfine couplings, in VASP (180 atoms): 1,711 s on 16 vCPUs (Intel Xeon).", "LAK single point with spin, and hyperfine couplings, in VASP (180 atoms): 2,652 s on 16 vCPUs (AMD EPYC).", "HSE06 single point with spin, and hyperfine couplings, in VASP (180 atoms): 4,432 s on 32 vCPUs (AMD EPYC)."]}